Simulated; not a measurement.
{"material": "amorphous Hf₇₄Y₂₆ oxynitride with 16% N", "family": "amorphous high-κ oxides", "design": {"base": "Hf", "second": "Y", "second_percent": 26, "third": null, "third_percent": 0, "fourth": null, "fourth_percent": 0, "nitrogen": 16}, "nominal_atomic_percent": {"Hf": 27.09, "N": 10.14, "O": 53.25, "Y": 9.52}, "method": "One cell of this glass, which learned potentials quenched from the melt and DFT then relaxed. One cell's values scatter about the glass's. Springs kept the hot anions from pairing. So fast a quench leaves more disorder than a real glass has, and the composition may really crystallise or unmix. VASP then calculated the cells in r²SCAN+rVV10 at one k-point, without spin. A cell counts as relaxed if no force is over 0.15 eV/Å. A learned potential proposes how the ions follow a strain or a field, and directions in which it slides are pinned. That can leave one cell's modulus a fifth too high. The moduli are Voigt's averages, an upper bound. Neighbours are counted within 1.32 times the cation's usual distance to its three nearest anions, and their means are over the cations. The mean bond length averages each kind of bond's median. The formation energy is from the elements' crystals and molecules, whose runs had their own cutoff and k-meshes, with no correction. The electrons' responses are plain r²SCAN's. The spectrum is of independent electrons on a finer mesh, with the empty bands raised by HSE06's shift. Tauc's line is fitted where α is 30,000 to 200,000 per cm, and no gap is given where it ends well below the cells' lowest transitions. The index is at 633 nm, from ε∞ in a finite field, with that spectrum's dispersion.", "check_against_measurements": {"summary": "Against measurements on dense films and bulk glasses of oxides and oxynitrides, this method's mean error, and its root-mean-square error in a change, were: density 1% low and 5% (45 cases); Young's modulus 18% low and 21% (29 cases); index 1% high and 3% (34 cases); dielectric constant κ 3% low and 37% (76 cases); Tauc gap 13% low and 23% (31 cases, and 1 with no value). Over amorphous materials of all sorts, they were 1% high and 2% for 50 bond lengths, and 1% high and 13% for 53 coordination numbers. No formation energy or thermal conductivity was compared.", "properties": {"density": {"bar": "met", "least_change_taken_as_resolved": "12%"}, "Young's modulus": {"bar": "missed, with an error in a change of 21% (23% among films), against a bar of 11% and 64% for predicting no change", "least_change_taken_as_resolved": "26%"}, "refractive index": {"bar": "missed, with an error in a change of 4.1% among films, against a bar of 3.5% and 19% for predicting no change", "least_change_taken_as_resolved": "7%"}, "dielectric constant κ": {"bar": "missed, with an error in a change of 37% (45% among films), against a bar of 15% and 90% for predicting no change", "least_change_taken_as_resolved": "57%"}, "Tauc gap": {"bar": "missed, with an error in a change of 23%, against a bar of 9% and 39% for predicting no change", "least_change_taken_as_resolved": "26%"}, "mean bond length": {"bar": "missed, with an error in a change of 2.7% among films, against a bar of 2% and 22% for predicting no change", "least_change_taken_as_resolved": "4%"}, "mean coordination number": {"bar": "missed, with an error in a change of 13% (15% among films), against a bar of 10% and 69% for predicting no change", "least_change_taken_as_resolved": "17%"}}}, "atoms_in_the_cell": {"Hf": 27, "N": 10, "O": 54, "Y": 10}, "density_g_per_cm3": 8.675, "youngs_modulus_gpa": 155.072, "mean_coordination": 6.351, "mean_bond_length_angstrom": 2.182, "formation_energy_ev_per_atom": -3.457, "bulk_modulus_gpa": 129.441, "shear_modulus_gpa": 59.628, "failures": [], "structure_from_the_learned_potential": {"cubic_cell_side_angstrom": 10.895, "positions_angstrom": {"Hf": [[4.671, 6.049, 2.222], [7.385, 0.155, 0.893], [2.961, 7.064, 7.439], [2.741, 1.979, 10.403], [1.827, 0.146, 3.382], [10.508, 6.875, 9.656], [3.266, 3.5, 7.297], [0.29, 5.624, 6.689], [8.644, 3.123, 10.596], [8.274, 7.072, 7.108], [4.305, 10.667, 1.282], [0.244, 4.354, 1.402], [8.638, 0.528, 6.39], [2.407, 5.197, 9.973], [1.692, 7.902, 1.345], [8.27, 6.187, 1.196], [0.441, 1.881, 8.18], [6.49, 3.037, 2.305], [1.819, 5.833, 3.996], [5.63, 5.34, 5.218], [9.059, 0.894, 3.474], [3.251, 3.096, 2.701], [8.478, 3.772, 7.426], [8.394, 9.207, 9.33], [8.825, 5.643, 4.249], [5.599, 0.986, 9.23], [10.012, 8.64, 3.257]], "N": [[1.713, 7.025, 5.718], [9.779, 8.256, 8.218], [8.473, 7.311, 3.037], [8.185, 1.852, 1.931], [7.615, 5.271, 6.068], [1.311, 6.231, 8.528], [1.421, 4.012, 3.047], [1.203, 0.8, 9.786], [2.992, 7.066, 2.725], [3.95, 0.319, 10.179]], "O": [[7.239, 8.208, 5.862], [9.637, 5.158, 10.766], [8.872, 7.687, 10.845], [3.379, 8.891, 0.496], [7.383, 0.349, 4.669], [9.637, 9.896, 4.814], [5.101, 9.813, 5.144], [0.424, 7.101, 2.911], [5.651, 1.276, 1.292], [7.69, 10.276, 7.715], [5.09, 0.423, 7.434], [6.032, 9.595, 1.703], [2.326, 3.721, 0.612], [5.098, 2.369, 3.591], [10.622, 3.584, 6.95], [2.019, 1.956, 6.871], [3.924, 4.869, 3.823], [3.828, 5.246, 8.422], [10.493, 0.312, 7.196], [10.494, 2.681, 0.548], [10.679, 4.966, 4.771], [7.45, 2.099, 6.826], [9.798, 7.105, 5.664], [9.496, 2.52, 8.863], [4.934, 3.612, 6.17], [9.548, 5.642, 8.04], [4.486, 2.785, 9.287], [8.733, 10.056, 2.325], [4.809, 4.008, 1.47], [2.178, 8.986, 7.431], [1.07, 6.071, 0.447], [6.457, 10.054, 10.068], [2.096, 4.513, 6.036], [7.232, 1.707, 10.228], [7.284, 4.265, 0.76], [4.201, 8.261, 8.68], [3.973, 6.124, 0.035], [9.055, 10.641, 10.589], [3.469, 10.006, 2.959], [1.903, 3.393, 9.01], [9.426, 4.845, 2.425], [6.863, 4.672, 3.564], [0.824, 8.457, 10.409], [0.088, 1.113, 2.914], [5.536, 7.068, 3.748], [0.686, 9.59, 2.035], [7.426, 4.18, 9.051], [2.578, 1.792, 4.203], [6.293, 6.596, 0.908], [2.729, 1.282, 1.554], [9.545, 1.96, 5.085], [1.562, 9.741, 4.774], [4.599, 6.9, 6.185], [6.988, 7.73, 8.676]], "Y": [[5.589, 4.571, 10.166], [5.354, 8.103, 10.492], [2.415, 9.697, 9.427], [0.262, 9.025, 6.427], [6.811, 8.938, 3.838], [10.803, 0.433, 0.674], [5.71, 9.115, 7.172], [5.493, 1.291, 5.448], [0.7, 2.861, 4.991], [3.476, 8.458, 4.562]]}}, "structure_relaxed_by_dft": {"cubic_cell_side_angstrom": 10.871, "positions_angstrom": {"Hf": [[4.662, 6.03, 2.225], [7.374, 0.166, 0.892], [2.977, 7.025, 7.426], [2.746, 1.961, 10.386], [1.814, 0.134, 3.339], [10.476, 6.843, 9.628], [3.27, 3.473, 7.286], [0.294, 5.593, 6.688], [8.637, 3.132, 10.58], [8.245, 7.044, 7.104], [4.3, 10.639, 1.296], [0.255, 4.352, 1.406], [8.615, 0.492, 6.369], [2.412, 5.173, 9.961], [1.689, 7.882, 1.32], [8.256, 6.194, 1.206], [0.443, 1.884, 8.174], [6.48, 3.044, 2.287], [1.811, 5.806, 4.001], [5.624, 5.32, 5.201], [9.015, 0.936, 3.472], [3.247, 3.083, 2.701], [8.459, 3.733, 7.396], [8.368, 9.193, 9.313], [8.832, 5.657, 4.24], [5.604, 0.985, 9.185], [10.056, 8.674, 3.304]], "N": [[1.706, 6.997, 5.719], [9.748, 8.237, 8.194], [8.494, 7.334, 3.037], [8.188, 1.879, 1.889], [7.613, 5.239, 6.046], [1.319, 6.218, 8.509], [1.417, 3.976, 3.057], [1.217, 0.785, 9.762], [2.978, 7.045, 2.72], [3.961, 0.313, 10.157]], "O": [[7.211, 8.176, 5.859], [9.619, 5.15, 10.747], [8.837, 7.684, 10.811], [3.37, 8.89, 0.502], [7.339, 0.381, 4.638], [9.531, 9.9, 4.874], [5.085, 9.792, 5.133], [0.427, 7.09, 2.876], [5.642, 1.286, 1.299], [7.63, 10.258, 7.702], [5.03, 0.406, 7.412], [6.036, 9.577, 1.7], [2.324, 3.709, 0.629], [5.091, 2.391, 3.591], [10.608, 3.567, 6.941], [2.027, 1.928, 6.858], [3.897, 4.854, 3.817], [3.826, 5.22, 8.415], [10.475, 0.318, 7.178], [10.491, 2.684, 0.544], [10.672, 4.957, 4.765], [7.407, 2.069, 6.846], [9.778, 7.098, 5.653], [9.475, 2.508, 8.847], [4.923, 3.607, 6.153], [9.537, 5.617, 8.034], [4.479, 2.771, 9.247], [8.749, 10.066, 2.337], [4.797, 3.986, 1.455], [2.28, 9.007, 7.295], [1.065, 6.051, 0.426], [6.444, 10.043, 10.055], [2.096, 4.483, 6.033], [7.209, 1.732, 10.206], [7.27, 4.273, 0.759], [4.178, 8.208, 8.688], [3.962, 6.116, 0.058], [9.03, 10.636, 10.556], [3.478, 9.979, 2.986], [1.89, 3.377, 8.994], [9.412, 4.849, 2.421], [6.837, 4.703, 3.532], [0.843, 8.426, 10.349], [0.081, 1.132, 2.943], [5.506, 7.069, 3.75], [0.686, 9.589, 1.979], [7.416, 4.189, 9.021], [2.581, 1.757, 4.198], [6.284, 6.598, 0.937], [2.706, 1.253, 1.549], [9.48, 2.0, 5.1], [1.352, 9.59, 4.595], [4.614, 6.869, 6.19], [6.965, 7.709, 8.659]], "Y": [[5.586, 4.557, 10.126], [5.353, 8.088, 10.489], [2.431, 9.67, 9.36], [0.267, 8.997, 6.438], [6.815, 8.929, 3.833], [10.777, 0.436, 0.668], [5.666, 9.08, 7.153], [5.452, 1.276, 5.432], [0.699, 2.828, 4.988], [3.453, 8.431, 4.569]]}}, "run_times": ["melt and quench on the learned potential PET-MAD-S 1.6 (with VASP's single points, to correct its pressure), 6 runs (101 to 104 atoms): 10,019 to 14,697 s each on 4 vCPUs (AMD EPYC).", "r²SCAN+rVV10 relaxation in VASP, 6 runs (101 to 104 atoms): 367 to 913 s each on 16 vCPUs (AMD EPYC, Intel Xeon).", "r²SCAN response to a field in VASP, 4 runs (101 atoms): 1,284 to 2,374 s each on 16 vCPUs (AMD EPYC, Intel Xeon).", "r²SCAN+rVV10 force constants in VASP, 4 runs (101 atoms): 568 to 728 s each on 16 vCPUs (AMD EPYC, Intel Xeon).", "r²SCAN+rVV10 elastic constants in VASP, 6 runs (101 to 104 atoms): 815 to 2,073 s each on 16 vCPUs (AMD EPYC, Intel Xeon).", "HSE06 levels in VASP, 4 runs (101 atoms): 233 to 517 s each on 16 vCPUs (AMD EPYC, Intel Xeon).", "r²SCAN optical spectrum in VASP, 4 runs (101 atoms): 626 to 1,286 s each on 16 vCPUs (AMD EPYC, Intel Xeon)."]}